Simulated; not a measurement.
{"formula": "Sr6ZnNb2O12", "space_group": "C2/m", "property": "electronic permittivity and Born charges", "method": {"name": "HSE06 perturbation theory, with the ions held, on the structure from r²SCAN", "program": "dft", "known_error": "In our tests of HSE06 on 19 crystals without moments, the electronic permittivity was typically 2% from the measured one, and at worst 35% too low."}, "notes": ["The indices and the reflectance, at normal incidence, hold well below the gap and above the vibrations, and the polarisability is by Clausius and Mossotti's relation. A single permittivity is a mean over directions, and the single index and the reflectance follow from the mean electronic permittivity. The principal indices are listed lowest first, and the birefringence is their spread.", "Tensors have x along a and y in the plane of a and b, and a Born tensor is that of the atom at its site's listed position, with a row for each direction of the field. An element's sites are numbered in the structure's order.", "The remaining notes are on the crystal's structure and ground state.", "The gap in r²SCAN is typically 20 to 30% too narrow, by our tests."], "caution": "Some of these results are doubtful; see the notes after them.", "values": {"electronic_permittivity": 3.88, "refractive_index": 1.97, "principal_refractive_indices": [1.963, 1.971, 1.976], "birefringence": 0.012, "reflectance_below_the_gap": 0.107, "electronic_polarisability_Å3_per_formula_unit": 35.4, "electronic_permittivity_tensor": [[3.88, 0, -0.01], [0, 3.9, 0], [-0.01, 0, 3.86]], "born_charges_e": [{"site": "Sr1", "mean": 2.39, "tensor": [[2.23, 0, 0.16], [0, 2.35, 0], [0.1, 0, 2.6]]}, {"site": "Sr2", "mean": 2.51, "tensor": [[2.34, 0, -0.19], [0, 2.46, 0], [-0.11, 0, 2.73]]}, {"site": "Sr3", "mean": 2.54, "tensor": [[2.62, 0, 0], [0, 2.27, 0], [-0.01, 0, 2.73]]}, {"site": "Zn", "mean": 2.72, "tensor": [[2.89, 0, 0.02], [0, 2.85, 0], [0, 0, 2.43]]}, {"site": "Nb", "mean": 6.66, "tensor": [[6.82, 0, -0.01], [0, 7.11, 0], [-0.03, 0, 6.05]]}, {"site": "O1", "mean": -2.93, "tensor": [[-3.62, 1.85, -0.01], [2.04, -3.7, 0.01], [-0.02, -0.02, -1.45]]}, {"site": "O2", "mean": -2.41, "tensor": [[-2.39, 0, 0.04], [0, -2.15, 0], [0.04, 0, -2.7]]}, {"site": "O3", "mean": -2.52, "tensor": [[-1.83, 0, 0.03], [0, -1.86, 0], [-0.02, 0, -3.86]]}, {"site": "O4", "mean": -2.51, "tensor": [[-1.77, 0, -0.05], [0, -1.88, 0], [0, 0, -3.87]]}, {"site": "O5", "mean": -2.55, "tensor": [[-2.93, -1.08, 0.01], [-1.04, -3.01, 0.03], [0.02, 0.01, -1.72]]}]}, "structure": {"cell": {"a": 16.893, "b": 5.642, "c": 6.949, "beta": 113.91}, "sites": [["Sr", "4i", 0.1093, 0, 0.7089], ["Sr", "4i", 0.2039, 0, 0.2942], ["Sr", "4i", 0.4505, 0, 0.7092], ["Zn", "2a", 0, 0, 0], ["Nb", "4i", 0.3358, 0, 0.0017], ["O", "4e", 0.25, 0.25, 0], ["O", "4i", 0.0574, 0, 0.3376], ["O", "4i", 0.2807, 0, 0.6826], ["O", "4i", 0.3864, 0, 0.317], ["O", "8j", 0.086, 0.2566, 0.0009]], "relaxed_in": "r²SCAN", "starting_structure": "a guess, made by putting other elements into another crystal's structure, and relaxing or resizing it with learned potentials"}, "ground_state": {"method": "r²SCAN", "program": "dft", "energy_above_hull_meV_per_atom": 0, "magnetic_order": "none"}, "notes_on_the_results": {"notes": ["The structure's stability wasn't tested in HSE06. In r²SCAN a vibration at Γ is imaginary, at 38i cm⁻¹."]}, "run_times": {"this_property": ["HSE06 single point (21 atoms, 16 k-points): 26 s on 16 vCPUs (Intel Xeon).", "HSE06 DFPT permittivity and Born charges with their ground state (21 atoms, 16 k-points, further k-points of its own for the field's response): 86 s on 16 vCPUs (AMD EPYC).", "Together these used 30 vCPU-minutes."]}}